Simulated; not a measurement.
{"title": "Co-reactant's ligand exchange, on GaN(10-10), with one NH₂ on each top Ga and one H on each top N: first GaMe₃ binds at N–H and loses Me as CH₄; and in this step N₂H₄ replaces the grafted group's Me with NHNH₂, releasing CH₄", "sort": "co-reactant's ligand exchange", "process": "Steps of this sort occur in a co-reactant's half-cycle of atomic layer deposition. These molecules and this surface are one of many combinations that were calculated for comparison, and need not be a working process.", "equation": "N–GaMe₂* + N₂H₄ → N–GaMe(NHNH₂)* + CH₄", "notation": "A star marks what is bound to the surface. The atoms before a grafted atom count the surface's hydrogens that its ligands have taken, and it may be bonded to more. Me is methyl.", "surface": "GaN(10-10), with one NH₂ on each top Ga and one H on each top N, carrying the product of N–H* + GaMe₃ → N–GaMe₂* + CH₄. Its Ga atom is bonded to one N and one NH₂ of the face's own", "molecules": ["GaMe₃, trimethylgallium (TMGa)", "N₂H₄, hydrazine", "CH₄, methane"], "series": [{"series": "on several surfaces: first GaMe₃ binds at X–H and loses Me as CH₄; and in this step N₂H₄ replaces the grafted group's Me with NHNH₂, releasing CH₄", "what_changes": "the surface", "here": "GaN(10-10), with one NH₂ on each top Ga and one H on each top N"}, {"series": "on GaN(10-10), with one NH₂ on each top Ga and one H on each top N: first GaL₃ binds at N–H and loses L as HL; and in this step N₂H₄ replaces the grafted group's L with NHNH₂, releasing HL", "what_changes": "the ligand L", "here": "Me"}, {"series": "on GaN(10-10), with one NH₂ on each top Ga and one H on each top N: first GaMe₃ binds at N–H and loses Me as CH₄; and in this step HY replaces the grafted group's Me with Y, releasing CH₄", "what_changes": "the molecule HY", "here": "N₂H₄"}], "method": {"slab": "The slab was cut from the bulk crystal, with 4 bilayers and the same ending on its back. That and the lowest 2 bilayers are held. The best arrangements from annealing with the learned potential PET-MAD-S were at most 0.01 eV lower in DFT. The cell has r²SCAN+rVV10's own lattice constants. For this record DFT relaxed all but the 72 held atoms of the slab's 152 (Ga₄₉C₂H₄₁N₆₀), in a periodic cell of 10.85 by 10.35 Å at 118° (0.99 nm²) that is 30 Å high. Any DFT that went into making the slab beforehand, as for its lattice constants, was done in our DFT code, another plane-wave PAW code.", "dft": "Plane-wave PAW DFT in VASP 6.6.1, with a cutoff of 500 eV, the Γ point alone, Gaussian smearing of 0.01 eV and a dipole correction. Each gas is one molecule in a box, at the same cutoff. The PAW datasets are VASP's C_GW_new, Ga_d, H_GW and N_GW_new, whose projectors are applied in real space on slabs. Structures were converged on r²SCAN+rVV10's own forces, to 0.03 eV/Å unless a doubt says otherwise, by our optimiser, in which a learned potential only chooses the next point. Each energy is then a single point from a fresh start, with its total moment held at a whole number. Where a closed shell on a slab had orbitals that polarise easily, or a narrow gap, a start with opposed moments was tried too, and a triplet if that won, if the gap was narrow or, in r²SCAN+rVV10, if one atom had filled and empty levels close together. A molecule with a small gap was tried at other total moments. Other methods began from r²SCAN+rVV10's moments, and on a slab kept an open shell's total. The lowest state is given, and that search can miss a lower one. The values in HSE06-D3(BJ), rev-vdW-DF2 and RPBE are such single points on r²SCAN+rVV10's structures, and not those methods' own minima or saddles. RPBE has no dispersion term, so can put a state that dispersion binds, as it does a large adsorbed molecule, far too high. Short launches in RPBE start each run, seed its spins, and print the charges of r²SCAN+rVV10's orbitals, which they then hold still. Their energies and forces, of which VASP can warn, aren't used.", "search": "Paths were searched with the potential PET-MAD (PET-MAD-S 1.6, learned from r²SCAN without spin), with D3(BJ) added. From 8 choices of reacting atoms it relaxed 224 poses with the bonds half made, tried to climb from 32 of them to saddles, and drove the bonds from 20 other starts, and found 17 paths, repeats included. The choices were of these sorts: at the grafted Ga, with the molecule's hydrogen going straight to the Me; at the grafted Ga, with the molecule's proton passed on by an NH₂ bonded to one Ga; at the grafted Ga, with the molecule's proton passed on by an NH bonded to three Ga; at the grafted Ga, with the molecule's proton passed on by an NH₂ bonded to two Ga. A second learned potential made 171 further searches for saddles and relaxed 200 poses of the adsorbed gas. 5 of the lowest paths were then tried in DFT. The record gives one that runs downhill from the gas if there is one, and otherwise the lowest, preferring those without side reactions. Each saddle has a negative curvature in DFT, and was followed down on both sides. A lower path, or another reaction altogether, may exist. Any barrier between the gas and the path's start wasn't searched for in DFT.", "zero_point_terms": "They are harmonic, from the vibrations of 17 atoms at and around the reacting bonds, with all the others held. Each is for r²SCAN+rVV10's own states, and needn't suit a method whose value is between others. None is given for a value whose free molecule isn't wholly among those atoms. DFT's are from central differences of 0.03 Å, which soften the turning of an X–H, so that a free H₂'s or HF's reads up to about 200i cm⁻¹. "}, "known_errors": ["This sort of step missed our check against measurements. Against 4 measured apparent activation energies, of silanes with silica's OH and of water with Al–CH₃, with zero-point terms added, r²SCAN+rVV10 was off by 0.27 eV on average (31% of their mean size), and too low in 2. On the same structures the error was 0.26 eV (30%) in HSE06-D3(BJ), 0.28 eV (33%) in rev-vdW-DF2, 0.48 eV (56%) in RPBE. Of 5 differences over 0.3 eV between those cases, r²SCAN+rVV10 had the right sign in 3, and was off by 0.45 eV (55%) on average. One reference was measured in supercritical CO₂, and one is our slope through two measured rates. No barrier of a metal precursor, or on a nitride, was checked. As a rough test of energies, one molecule's ligand exchanges in r²SCAN+rVV10 released this share of a whole cycle's measured heat, which includes the film's condensation: 72% for Al₂O₃. These checks, and any counts of repeated searches, are from calculations in our DFT code, another code. On our DFT code's structures for 81 cases, VASP's barriers and energies differed from that code's by a mean 0.016 eV in r²SCAN+rVV10 (1.4% of their mean size), by 0.009 eV or less in HSE06-D3(BJ) and RPBE (under 1%), and by 0.031 eV in rev-vdW-DF2 (3%). In the 38 quickest of 64 cases that were repeated whole, r²SCAN+rVV10's values differed by a median 0.013 eV (1%). But three of those searches ended with another path or site, and had values up to fourfold, or 1.5 eV, apart.", "In 97 random steps of this kind, searched with one potential, a second search with twice the tries found a path more than 0.1 eV lower, or one with no barrier, in 16, where barriers averaged 0.9 eV. Three slower ones hadn't ended, and neither search can find a mechanism that wasn't among its routes.", "In our DFT code, a finer k-mesh moved barriers and reaction energies by under 0.01 eV on average (under 1%), and by 0.17 eV at most.", "Energies are electronic ones, extrapolated to no smearing, with no zero-point, thermal or entropy terms and no spin–orbit coupling. They hold for this slab and coverage, and the slab's size wasn't varied for this case."], "reacting_bonds": {"site_and_mechanism": "at the grafted Ga, with the molecule's proton passed on by an NH bonded to three Ga", "bonds_to_form": ["Ga144–N153", "H155–N95", "H118–C145"], "bonds_to_break": ["N153–H155", "N95–H118", "Ga144–C145"]}, "outcome": "Three saddles were found on the path.", "values": [{"quantity": "barrier", "definition": "The energy of saddle 1 less that of the adsorbed complex. It's the path's largest rise from a minimum to a later saddle. The path itself starts 0.12 eV above the latter, and no barrier between those two was calculated.", "eV": {"r²SCAN+rVV10": 1.96, "HSE06-D3(BJ)": 2.02, "rev-vdW-DF2": 1.84, "RPBE": 1.72}, "agreement": "The slab's 3 methods with dispersion span 0.18 eV, or 9% of r²SCAN+rVV10's value.", "zero_point_term_to_add_eV": {"r²SCAN+rVV10": -0.15}}, {"quantity": "saddle's energy from the gas", "definition": "The energy of saddle 1 less that of the reactants apart. It's negative where the saddle lies below the gas's level.", "eV": {"r²SCAN+rVV10": 1.29, "HSE06-D3(BJ)": 1.39, "rev-vdW-DF2": 1.28, "RPBE": 1.83}, "agreement": "The slab's 3 methods with dispersion agree on the sign, and span 0.11 eV, or 9% of r²SCAN+rVV10's value. RPBE, without dispersion, has the same sign as r²SCAN+rVV10."}, {"quantity": "reverse barrier", "definition": "The energy of saddle 1 less that of the path's end. It's the largest such rise on the way back from the path's end.", "eV": {"r²SCAN+rVV10": 2.31, "HSE06-D3(BJ)": 2.32, "rev-vdW-DF2": 2.2, "RPBE": 2.22}, "agreement": "The slab's 3 methods with dispersion span 0.12 eV, or 5% of r²SCAN+rVV10's value.", "zero_point_term_to_add_eV": {"r²SCAN+rVV10": -0.11}}, {"quantity": "largest rise", "definition": "Each method's own largest rise from one state to a later one, between the reactants and the products, among the states that it calculated. In r²SCAN+rVV10 it's from the adsorbed complex to saddle 1.", "eV": {"r²SCAN+rVV10": 1.96, "HSE06-D3(BJ)": 2.02, "rev-vdW-DF2": 1.84, "RPBE": 1.83}, "agreement": "The slab's 3 methods with dispersion span 0.18 eV, or 9% of r²SCAN+rVV10's value.", "zero_point_term_to_add_eV": {"r²SCAN+rVV10": -0.15}}, {"quantity": "adsorption energy", "definition": "The energy of the adsorbed complex less that of the reactants apart. It's negative where the gas binds, before it reacts. Only places near the reacting sites were searched.", "eV": {"r²SCAN+rVV10": -0.67, "HSE06-D3(BJ)": -0.63, "rev-vdW-DF2": -0.56, "RPBE": 0.12}, "agreement": "The slab's 3 methods with dispersion agree on the sign, and span 0.11 eV, or 16% of r²SCAN+rVV10's value. RPBE, without dispersion, has the opposite sign to r²SCAN+rVV10."}, {"quantity": "reaction energy", "definition": "The energy of the products apart less that of the reactants apart. It's negative where the step releases energy. The surface after was relaxed from this path's end, and may not be in its lowest form.", "eV": {"r²SCAN+rVV10": -0.81, "HSE06-D3(BJ)": -0.73, "rev-vdW-DF2": -0.76, "RPBE": -0.58}, "agreement": "The slab's 3 methods with dispersion agree on the sign, and span 0.08 eV, or 10% of r²SCAN+rVV10's value. RPBE, without dispersion, has the same sign as r²SCAN+rVV10."}, {"quantity": "reaction energy before anything leaves", "definition": "The energy of the path's end less that of the reactants apart.", "eV": {"r²SCAN+rVV10": -1.02, "HSE06-D3(BJ)": -0.93, "rev-vdW-DF2": -0.91, "RPBE": -0.39}, "agreement": "The slab's 3 methods with dispersion agree on the sign, and span 0.11 eV, or 11% of r²SCAN+rVV10's value. RPBE, without dispersion, has the same sign as r²SCAN+rVV10."}, {"quantity": "desorption energy of what leaves", "definition": "The energy of the products apart less that of the path's end. It includes the surface's relaxation afterwards, and no barrier to it was searched for.", "eV": {"r²SCAN+rVV10": 0.21, "HSE06-D3(BJ)": 0.2, "rev-vdW-DF2": 0.16, "RPBE": -0.2}, "agreement": "The slab's 3 methods with dispersion agree on the sign, and span 0.05 eV, or 24% of r²SCAN+rVV10's value. RPBE, without dispersion, has the opposite sign to r²SCAN+rVV10.", "zero_point_term_to_add_eV": {"r²SCAN+rVV10": -0.04}}], "rate_constants": {"about": "log₁₀ of rates in s⁻¹ over one saddle at one site, by harmonic transition-state theory. Each takes its method's energies, and r²SCAN+rVV10's quantum vibrations of the atoms that the zero-point terms cover, with those under 50 cm⁻¹ raised to that. The spread is that of the methods with dispersion. It isn't the whole error, since tunnelling, other paths, anharmonic motion and the other atoms' entropy are left out. None is given where a barrier is too low for the theory, or from a molecule that the method binds by under 3kT. They haven't been checked against measurements, and aren't rates of growth or etching.", "tables": [{"of": "From the adsorbed complex over saddle 1. The molecule can desorb instead, so this doesn't rank gases by how readily they react.", "rates": [{"celsius": 100, "log10_per_second": {"r²SCAN+rVV10": -11.8, "HSE06-D3(BJ)": -12.6, "rev-vdW-DF2": -10.2, "RPBE": null}, "spread_in_decades": 2.4}, {"celsius": 200, "log10_per_second": {"r²SCAN+rVV10": -6.6, "HSE06-D3(BJ)": -7.2, "rev-vdW-DF2": -5.3, "RPBE": null}, "spread_in_decades": 1.9}, {"celsius": 300, "log10_per_second": {"r²SCAN+rVV10": -3.1, "HSE06-D3(BJ)": -3.7, "rev-vdW-DF2": -2.1, "RPBE": null}, "spread_in_decades": 1.6}, {"celsius": 400, "log10_per_second": {"r²SCAN+rVV10": -0.7, "HSE06-D3(BJ)": -1.2, "rev-vdW-DF2": 0.2, "RPBE": null}, "spread_in_decades": 1.4}]}, {"of": "Backwards from the path's end over saddle 1. The molecule can desorb instead, so this doesn't rank gases by how readily they react.", "rates": [{"celsius": 100, "log10_per_second": {"r²SCAN+rVV10": -18.2, "HSE06-D3(BJ)": -18.4, "rev-vdW-DF2": -16.7, "RPBE": null}, "spread_in_decades": 1.7}, {"celsius": 200, "log10_per_second": {"r²SCAN+rVV10": -11.9, "HSE06-D3(BJ)": -12.1, "rev-vdW-DF2": null, "RPBE": null}}, {"celsius": 300, "log10_per_second": {"r²SCAN+rVV10": -7.8, "HSE06-D3(BJ)": -8.0, "rev-vdW-DF2": null, "RPBE": null}}]}]}, "notes": ["Where two minima follow each other on the path, the saddle between them wasn't located. They can differ in conformation or in bonding.", "A separate search over sites and conformers found no product of this equation alone that lies more than 0.05 eV below this path's.", "HSE06-D3(BJ)'s exact exchange is on VASP's coarser grid (PRECFOCK = Fast). "], "states": {"about": "All of these are r²SCAN+rVV10's, unless a key names another method. An atom's number is its place in the cell, and a bonded neighbour is any atom within about 1.3 times the sum of the covalent radii, which at a saddle can be a mere contact. Energies count from the surface before the step, with any arriving gas far away. An imaginary wavenumber is from DFT's curvature along a direction that the optimiser's model gave, so its size is roughly a lower limit. Stiff vibrations are the harmonic ones above 1300 cm⁻¹, of the atoms around the reacting bonds alone. A slab's gap and edges are those of the whole thin slab at its k-points, surface states and underside included, so they aren't the material's own. Where a molecule has no bound empty level, its LUMO is a state of its box. The dipole is the whole cell's, and is positive where its positive end is on top. Bader's charges are from VASP's smooth valence density, in basins that critic2 found, and in tests lay up to 0.23 e from those of our DFT code (about 6% of Si's, and 10% of H's). ", "in_order": [{"state": "the surface before the step", "is": "a minimum", "lengths_Å": {"H118–C145": 2.81, "N95–H118": 1.02, "Ga144–C145": 2.0}, "stiff_vibrations_per_cm": [1434, 1456, 3004, 3067, 3116, 3420], "bonded_neighbours_Å": {"N95": "H118 1.02, Ga73 1.94, Ga78 1.95, Ga89 1.97", "H118": "N95 1.02", "Ga144": "C149 1.99, C145 2.00, N93 2.00, N106 2.03", "C145": "H147 1.09, H148 1.10, H146 1.10, Ga144 2.00"}, "bader_charges_e": {"N95": -1.52, "H118": 0.44, "Ga144": 1.42, "C145": -0.32}, "gap_eV": {"r²SCAN+rVV10": 2.56, "HSE06-D3(BJ)": 3.57}, "band_edges_from_the_vacuum_eV": {"r²SCAN+rVV10": {"highest_filled": -5.17, "lowest_empty": -2.61}, "HSE06-D3(BJ)": {"highest_filled": -5.83, "lowest_empty": -2.27}}, "dipole_e_Å": 0.26}, {"state": "the arriving gas", "is": "a molecule of N₂H₄", "lengths_Å": {"N153–H155": 1.02}, "stiff_vibrations_per_cm": [1319, 1669, 3424, 3526], "bonded_neighbours_Å": {"N153": "H156 1.01, H155 1.02, N154 1.43", "H155": "N153 1.02"}, "bader_charges_e": {"N153": -0.81, "H155": 0.4}, "homo_lumo_gap_eV": {"r²SCAN+rVV10": 5.76, "HSE06-D3(BJ)": 6.31}}, {"state": "the adsorbed complex", "is": "a minimum off the path, the lowest that was found with the gas whole, which may lie at another site", "energy_eV": -0.67, "lengths_Å": {"N153–H155": 1.02, "N154–H101": 2.05, "H158–N97": 2.09}, "bonded_neighbours_Å": {"N97": "H98 1.02, H99 1.02, Ga85 1.90", "H101": "N100 1.02", "N153": "H156 1.02, H155 1.02, N154 1.44", "N154": "H157 1.02, H158 1.02, N153 1.44", "H155": "N153 1.02", "H158": "N154 1.02"}, "bader_charges_e": {"N97": -1.39, "H101": 0.45, "N153": -0.85, "N154": -0.88, "H155": 0.44, "H158": 0.46, "sum over the atoms from the gas": 0.0}, "gap_eV": {"r²SCAN+rVV10": 2.57, "HSE06-D3(BJ)": 3.58}, "dipole_e_Å": 0.52}, {"state": "the path's start", "is": "a minimum", "energy_eV": -0.56, "lengths_Å": {"Ga144–N153": 5.72, "H155–N95": 5.9, "H118–C145": 2.75, "N153–H155": 1.02, "N95–H118": 1.02, "Ga144–C145": 2.0}}, {"state": "saddle 1", "is": "a saddle", "energy_eV": 1.29, "lengths_Å": {"Ga144–N153": 5.62, "H155–N95": 5.93, "H118–C145": 1.33, "N153–H155": 1.02, "N95–H118": 1.5, "Ga144–C145": 2.28}, "angles_deg": {"H155–N153–Ga144": 77, "C145–Ga144–N153": 68, "N153–H155–N95": 128, "H118–N95–H155": 51, "N95–H118–C145": 165, "Ga144–C145–H118": 81}, "imaginary_wavenumber_per_cm": 1197, "bonded_neighbours_Å": {"N95": "Ga78 1.91, Ga73 1.92, Ga89 1.93", "H118": "C145 1.33", "Ga144": "N93 1.91, N106 1.97, C149 1.96, C145 2.28", "C145": "H148 1.09, H147 1.10, H146 1.10, H118 1.33, Ga144 2.28", "N153": "H156 1.02, H155 1.02, N154 1.45", "H155": "N153 1.02"}, "bader_charges_e": {"N95": -1.56, "H118": 0.34, "Ga144": 1.49, "C145": -0.45, "N153": -0.82, "H155": 0.43}, "gap_eV": {"r²SCAN+rVV10": 2.54, "HSE06-D3(BJ)": 3.55}, "dipole_e_Å": 0.38}, {"state": "intermediate 1", "is": "a minimum", "energy_eV": 0.65, "lengths_Å": {"Ga144–N153": 5.84, "H155–N95": 5.32, "H118–C145": 1.1, "N153–H155": 1.02, "N95–H118": 2.79, "Ga144–C145": 3.11}}, {"state": "intermediate 2", "is": "a minimum", "energy_eV": 0.35, "lengths_Å": {"Ga144–N153": 5.35, "H155–N95": 5.35, "H118–C145": 1.09, "N153–H155": 1.02, "N95–H118": 3.03, "Ga144–C145": 4.85}}, {"state": "saddle 2", "is": "a saddle", "energy_eV": 0.9, "lengths_Å": {"Ga144–N153": 3.37, "H155–N95": 4.06, "H118–C145": 1.09, "N153–H155": 1.02, "N95–H118": 3.29, "Ga144–C145": 5.79}, "angles_deg": {"H155–N153–Ga144": 103, "C145–Ga144–N153": 33, "N153–H155–N95": 117, "H118–N95–H155": 37, "N95–H118–C145": 171, "Ga144–C145–H118": 35}, "bonded_neighbours_Å": {"N95": "Ga78 1.87, Ga73 1.88, Ga89 1.89", "H118": "C145 1.09", "Ga144": "N93 1.86, N106 1.95, C149 1.94", "C145": "H147 1.09, H146 1.09, H148 1.09, H118 1.09", "N153": "H155 1.02, H156 1.02, N154 1.44", "H155": "N153 1.02"}, "bader_charges_e": {"N95": -1.59, "H118": 0.03, "Ga144": 1.46, "C145": -0.04, "N153": -0.83, "H155": 0.46}, "gap_eV": {"r²SCAN+rVV10": 2.44, "HSE06-D3(BJ)": 3.37}, "dipole_e_Å": 1.03}, {"state": "intermediate 3", "is": "a minimum", "energy_eV": -0.63, "lengths_Å": {"Ga144–N153": 2.02, "H155–N95": 1.9, "H118–C145": 1.09, "N153–H155": 1.05, "N95–H118": 3.43, "Ga144–C145": 5.81}}, {"state": "intermediate 4", "is": "a minimum", "energy_eV": -0.62, "lengths_Å": {"Ga144–N153": 2.02, "H155–N95": 1.82, "H118–C145": 1.09, "N153–H155": 1.06, "N95–H118": 4.34, "Ga144–C145": 6.31}}, {"state": "saddle 3", "is": "a saddle", "energy_eV": -0.51, "lengths_Å": {"Ga144–N153": 1.97, "H155–N95": 1.36, "H118–C145": 1.09, "N153–H155": 1.27, "N95–H118": 4.46, "Ga144–C145": 6.44}, "angles_deg": {"H155–N153–Ga144": 109, "C145–Ga144–N153": 129, "N153–H155–N95": 158, "H118–N95–H155": 57, "N95–H118–C145": 139, "Ga144–C145–H118": 91}, "imaginary_wavenumber_per_cm": 1022, "bonded_neighbours_Å": {"N95": "Ga73 1.90, Ga78 1.92, Ga89 1.93", "H118": "C145 1.09", "Ga144": "N93 1.95, N153 1.97, N106 1.98, C149 1.98", "C145": "H147 1.09, H146 1.09, H118 1.09, H148 1.09", "N153": "H156 1.04, H155 1.27, N154 1.45, Ga144 1.97", "H155": "N153 1.27"}, "bader_charges_e": {"N95": -1.58, "H118": 0.05, "Ga144": 1.53, "C145": 0.0, "N153": -0.97, "H155": 0.49}, "gap_eV": {"r²SCAN+rVV10": 2.53, "HSE06-D3(BJ)": 3.54}, "dipole_e_Å": 0.59}, {"state": "the path's end", "is": "a minimum", "energy_eV": -1.02, "lengths_Å": {"Ga144–N153": 1.91, "H155–N95": 1.03, "H118–C145": 1.09, "N153–H155": 2.21, "N95–H118": 3.49, "Ga144–C145": 5.55}, "bonded_neighbours_Å": {"N95": "H155 1.03, Ga73 1.93, Ga78 1.94, Ga89 1.96", "H118": "C145 1.09", "Ga144": "N153 1.91, N93 1.98, N106 2.00, C149 1.99", "C145": "H147 1.09, H148 1.09, H146 1.09, H118 1.09", "N153": "H156 1.03, N154 1.46, Ga144 1.91", "H155": "N95 1.03"}, "bader_charges_e": {"N95": -1.54, "H118": -0.02, "Ga144": 1.54, "C145": 0.05, "N153": -0.99, "H155": 0.46}, "gap_eV": {"r²SCAN+rVV10": 2.57, "HSE06-D3(BJ)": 3.58}, "dipole_e_Å": 0.27}, {"state": "the surface after the step", "is": "a minimum", "lengths_Å": {"Ga144–N153": 1.91, "H155–N95": 1.03, "N153–H155": 2.17}, "stiff_vibrations_per_cm": [1459, 3279, 3294], "bonded_neighbours_Å": {"N95": "H155 1.03, Ga73 1.93, Ga78 1.94, Ga89 1.96", "Ga144": "N153 1.91, N93 1.98, N106 2.00, C149 1.98", "N153": "H156 1.03, N154 1.46, Ga144 1.91", "H155": "N95 1.03"}, "bader_charges_e": {"N95": -1.55, "Ga144": 1.54, "N153": -0.98, "H155": 0.47}, "gap_eV": {"r²SCAN+rVV10": 2.56, "HSE06-D3(BJ)": 3.57}, "band_edges_from_the_vacuum_eV": {"r²SCAN+rVV10": {"highest_filled": -5.17, "lowest_empty": -2.6}, "HSE06-D3(BJ)": {"highest_filled": -5.84, "lowest_empty": -2.27}}, "dipole_e_Å": 0.26}, {"state": "the leaving gas", "is": "a molecule of CH₄", "lengths_Å": {"H118–C145": 1.09}, "bonded_neighbours_Å": {"H118": "C145 1.09", "C145": "H118 1.09, H146 1.09, H148 1.09, H147 1.09"}, "bader_charges_e": {"H118": -0.04, "C145": 0.07}, "homo_lumo_gap_eV": {"r²SCAN+rVV10": 9.69, "HSE06-D3(BJ)": 10.15}}]}, "structures": {"about": "Positions in Å of the reacting groups and the atoms that hold them, with the vacuum along +z. The slab is periodic in its plane, so two bonded atoms may be printed a cell apart. The minima and saddles are r²SCAN+rVV10's.", "the path's start": "Ga73 8.36 4.57 16.60; Ga78 5.55 3.00 16.66; Ga89 8.24 1.46 17.58; N93 4.49 1.71 17.64; N95 7.31 3.20 17.48; N106 3.15 3.91 19.36; H118 7.15 3.49 18.44; Ga144 4.19 2.20 19.57; C145 5.82 2.57 20.66; H146 5.64 3.48 21.25; H147 6.78 2.67 20.15; H148 5.94 1.76 21.39; C149 3.01 1.02 20.66; N153 4.50 7.53 21.63; N154 3.48 6.81 20.90; H155 5.36 7.43 21.09; H156 4.28 8.52 21.64; H157 2.95 7.44 20.28; H158 2.81 6.48 21.60", "saddle 1": "Ga73 8.30 4.50 16.69; Ga78 5.62 3.03 16.63; Ga89 8.22 1.52 17.59; N93 4.52 1.70 17.60; N95 7.25 3.19 17.61; N106 3.21 3.92 19.32; H118 6.60 3.06 18.96; Ga144 4.32 2.29 19.40; C145 6.35 2.87 20.25; H146 5.67 3.42 20.92; H147 7.31 3.38 20.41; H148 6.51 1.87 20.65; C149 3.64 1.27 20.94; N153 4.23 7.41 21.71; N154 3.26 6.61 21.00; H155 5.07 7.44 21.13; H156 3.90 8.37 21.77; H157 2.68 7.19 20.38; H158 2.64 6.22 21.70", "saddle 2": "Ga73 8.32 4.50 16.67; Ga78 5.65 3.05 16.68; Ga89 8.19 1.56 17.62; N93 4.50 1.69 17.62; N95 7.28 3.22 17.58; N106 3.15 3.88 19.33; H118 8.50 3.97 20.55; Ga144 4.06 2.16 19.37; C145 9.06 4.21 21.45; H146 8.43 4.79 22.13; H147 9.91 4.84 21.17; H148 9.40 3.30 21.94; C149 3.90 1.25 21.08; N153 5.59 3.89 21.81; N154 4.42 4.70 22.05; H155 6.24 4.48 21.30; H156 6.04 3.62 22.68; H157 4.57 5.38 22.79; H158 3.69 4.07 22.37", "saddle 3": "Ga73 8.32 4.52 16.67; Ga78 5.61 3.02 16.64; Ga89 8.21 1.52 17.58; N93 4.51 1.70 17.60; N95 7.27 3.21 17.57; N106 3.34 4.01 19.34; H118 9.38 4.93 21.10; Ga144 4.31 2.29 19.44; C145 9.75 4.60 22.07; H146 9.13 5.04 22.85; H147 10.78 4.93 22.18; H148 9.71 3.51 22.16; C149 3.43 1.19 20.83; N153 6.19 2.74 19.86; N154 6.45 3.50 21.07; H155 6.76 3.20 18.82; H156 6.78 1.88 19.91; H157 7.45 3.49 21.23; H158 6.03 3.01 21.86", "the path's end": "Ga73 8.35 4.56 16.62; Ga78 5.56 3.01 16.65; Ga89 8.23 1.47 17.59; N93 4.49 1.70 17.60; N95 7.30 3.20 17.49; N106 3.25 3.96 19.36; H118 8.36 3.94 20.74; Ga144 4.23 2.22 19.50; C145 8.91 4.35 21.59; H146 8.29 5.09 22.10; H147 9.82 4.85 21.24; H148 9.16 3.55 22.28; C149 3.17 1.07 20.72; N153 5.91 2.77 20.21; N154 5.66 3.10 21.60; H155 7.10 3.45 18.47; H156 6.71 2.12 20.13; H157 6.41 3.70 21.93; H158 5.69 2.26 22.18"}, "run_times": ["search for the lowest product with the learned potential PET-MAD and D3(BJ), 2 runs (157 to 158 atoms): 723 to 806 s each on 16 vCPUs (AMD EPYC).", "first guesses at the step's saddles with the learned potential PET-MAD and D3(BJ), 2 runs (157 to 158 atoms): 406 to 957 s each on 16 vCPUs (AMD EPYC).", "relaxations with a learned potential, and not DFT, 3 runs (152 to 158 atoms): 28 to 79 s each on one shared H100.", "checks of the proposed structures with the learned potential PET-MAD and D3(BJ), 3 runs (157 to 158 atoms): 49 to 304 s each on 8 vCPUs (AMD EPYC).", "r²SCAN+rVV10 relaxation in VASP, with the learned potential PET-MAD choosing the steps, 16 runs (144 to 158 atoms): 474 to 1,320 s each on 32 vCPUs (AMD EPYC).", "r²SCAN+rVV10 single point in VASP, after a rough start in RPBE, 25 runs (144 to 158 atoms): 350 to 1,444 s each on 32 vCPUs (AMD EPYC, Intel Xeon).", "r²SCAN+rVV10 relaxation of a molecule in VASP, with the learned potential PET-MAD choosing the steps, 4 runs (5 to 13 atoms): 59 to 440 s each on 8 vCPUs (AMD EPYC).", "r²SCAN+rVV10 single point of a molecule in VASP, after a rough start in RPBE, 4 runs (5 to 13 atoms): 82 to 241 s each on 8 vCPUs (AMD EPYC, Intel Xeon).", "relaxations with the learned potential PET-MAD and D3(BJ), 2 runs (152 to 153 atoms): 122 to 144 s each on 16 vCPUs (AMD EPYC).", "search for the step's paths with the learned potential PET-MAD and D3(BJ) (158 atoms): 14,857 s on 16 vCPUs (Intel Xeon).", "searches for saddles and their ends with a learned potential, and not DFT, 3 runs (158 atoms): 37 to 376 s each on one shared H100.", "turning groups about their bonds, with no energies: 3 s on 4 vCPUs (Intel Xeon).", "r²SCAN+rVV10 search for saddles and their ends in VASP, with the learned potential PET-MAD choosing the steps (158 atoms): 27,435 s on 32 vCPUs (Intel Xeon).", "rev-vdW-DF2 single point of a molecule in VASP, after a rough start in RPBE, 2 runs (5 to 6 atoms): 32 to 43 s each on 8 vCPUs (AMD EPYC, Intel Xeon).", "RPBE single point of a molecule in VASP, after a rough start in RPBE, 2 runs (5 to 6 atoms): 16 to 24 s each on 8 vCPUs (AMD EPYC, Intel Xeon).", "HSE06-D3(BJ) single point of a molecule in VASP, after a rough start in RPBE, 2 runs (5 to 6 atoms): 22 to 35 s each on 8 vCPUs (AMD EPYC, Intel Xeon).", "rev-vdW-DF2 single point in VASP, after a rough start in RPBE, 7 runs (152 to 158 atoms): 240 to 410 s each on 16 vCPUs (AMD EPYC).", "RPBE single point in VASP, after a rough start in RPBE, 7 runs (152 to 158 atoms): 238 to 432 s each on 16 vCPUs (AMD EPYC, Intel Xeon).", "HSE06-D3(BJ) single point in VASP, after a rough start in RPBE, 7 runs (152 to 158 atoms): 819 to 1,292 s each on 32 vCPUs (AMD EPYC, Intel Xeon).", "r²SCAN+rVV10 force constants by finite differences in VASP, 7 runs (152 to 158 atoms): 9,870 to 16,762 s each on 32 vCPUs (AMD EPYC, Intel Xeon).", "r²SCAN+rVV10 force constants by finite differences in VASP, 2 runs (5 to 6 atoms): 579 to 609 s each on 8 vCPUs (AMD EPYC, Intel Xeon)."]}